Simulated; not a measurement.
{"formula": "Ba3(BO3)(PO4)", "space_group": "P6_3mc", "property": "Bader charges", "method": {"name": "r²SCAN, with Bader's analysis of the density", "program": "our DFT code", "known_error": "In our tests on over 100 crystals, our DFT code's and VASP's mean charges of an element differed by 0.01 e in the median, and by about 0.3 e at most, in perchlorates, where our DFT code's match a calculation with all the electrons."}, "notes": ["Sites are numbered by element in the order of the structure's list, and are given only where an element's atoms differ by 0.05 e or more.", "A Bader charge is not an oxidation state: in a salt it's usually smaller, and in an alloy it also counts how the atoms share the space.", "Our own script averages the atoms' charges, and gives any maximum of the density on a bond between two like atoms of a non-metal or metalloid to those atoms.", "The remaining notes are on the crystal's structure and ground state.", "The gap in r²SCAN is typically 20 to 30% too narrow, by our tests."], "values": {"mean_charges_e": {"Ba": 1.63, "B": 2.4, "P": 3.84, "O": -1.59}, "charges_of_unlike_sites_e": {"Ba1": 1.59, "Ba2": 1.65, "Ba3": 1.66}, "mean_basin_volumes_Å3": {"Ba": 24.0, "B": 1.8, "P": 2.8, "O": 16.3}}, "structure": {"cell": {"a": 5.521, "c": 14.723}, "sites": [["Ba", "2a", 0, 0, 0], ["Ba", "2b", "1/3", "2/3", 0.1213], ["Ba", "2b", "1/3", "2/3", 0.8374], ["B", "2b", "1/3", "2/3", 0.4787], ["P", "2a", 0, 0, 0.2231], ["O", "2a", 0, 0, 0.3276], ["O", "6c", 0.1511, 0.8489, 0.6866], ["O", "6c", 0.4786, 0.5214, 0.478]], "relaxed_in": "r²SCAN", "starting_structure": "a calculated one from the Materials Project"}, "ground_state": {"method": "r²SCAN", "program": "our DFT code", "energy_above_hull_meV_per_atom": 29, "magnetic_order": "none"}, "run_times": {"this_property": ["Our DFT code, r²SCAN single point with Bader charges (24 atoms, 147 k-points): 41 s on 4 vCPUs (AMD EPYC)."]}}